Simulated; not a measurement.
{"formula": "K2Tl3Br5", "space_group": "C2/m", "property": "spin–orbit splittings at the band edges", "method": {"name": "r²SCAN with spin–orbit coupling", "program": "dft", "known_error": "In our tests on 11 semiconductors with no atom heavier than tellurium, r²SCAN's split-off energies were typically 5% under the measured ones (in Carrier and Wei, arXiv:cond-mat/0403409), while its gaps are usually too narrow, and its spin splittings have had only one test against measurement (Sakano et al., arXiv:1205.3005)."}, "notes": ["The bands, and so the gap, were made self-consistent with spin–orbit coupling, with no atom moved.", "The crystal has an inversion, which with time reversal keeps every level twofold, so no band's spins are split.", "Coordinates of k are in the reciprocal axes of the conventional cell.", "The remaining notes are on the crystal's structure and ground state.", "Without spin–orbit coupling, the gap in r²SCAN+rVV10 of a halide of Tl or Pb is typically about 10% too narrow.", "With spin–orbit coupling a gap in r²SCAN+rVV10 is usually too narrow, so it needn't be nearer the real one than the gap without."], "structure": {"cell": {"a": 17.171, "b": 4.325, "c": 11.862, "beta": 126.73}, "sites": [["K", "4i", 0.1648, 0, 0.7657], ["Tl", "2a", 0, 0, 0], ["Tl", "4i", 0.3896, 0, 0.6366], ["Br", "2d", 0, 0.5, 0.5], ["Br", "4i", 0.2187, 0, 0.3009], ["Br", "4i", 0.3882, 0, 0.0743]], "relaxed_in": "r²SCAN+rVV10", "starting_structure": "a calculated one from the Alexandria database"}, "values": {"r²SCAN_gap_without_the_coupling_eV": 2.72, "r²SCAN_gap_with_the_coupling_eV": 2.55, "valence_top_at": "near k = (1, 0.17, 0)", "conduction_bottom_at": "zone-boundary point k = (0.5, 0.5, 0)", "valence_spin_splitting_meV": 0, "valence_spin_splitting_coefficient_α_eV_Å": 0, "conduction_spin_splitting_meV": 0, "conduction_spin_splitting_coefficient_α_eV_Å": 0}, "ground_state": {"method": "r²SCAN+rVV10", "program": "dft", "energy_above_hull_meV_per_atom": 66, "magnetic_order": "none"}, "notes_on_the_results": {"notes": ["Without the coupling, neither edge is a threefold level that lies clear of the other bands, so no split-off energy is given."]}, "run_times": {"this_property": ["r²SCAN single point, 2 runs (10 atoms): 11 s (36 k-points) and 14 s (120 k-points) on 4 vCPUs (Intel Xeon).", "r²SCAN single point with band energies, 2 runs (10 atoms, 36 k-points): 9 s (bands at 65 k-points) and 11 s (bands at 58 k-points) on 16 vCPUs (Intel Xeon).", "r²SCAN+SOC single point with band energies (10 atoms, 36 k-points, with a search for the band edges over many further k-points): 12 s on 16 vCPUs (Intel Xeon).", "Together these used 10 vCPU-minutes."]}}